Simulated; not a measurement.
{"formula": "Ba2Pt3SnO12", "space_group": "Cm", "property": "band gap", "method": {"name": "HSE06, without phonons or spin–orbit coupling", "program": "dft", "known_error": "In our one test on a magnet of a 4d or 5d metal HSE06's gap was about 2 eV wider than the measured one, and in 44 magnetic insulators of 3d metals it missed by 0.7 eV on average."}, "notes": ["The least direct gap is taken within one spin.", "HSE06's band edges were sought on its k-mesh, at points where the ground state's bands lie at or near their edges, and where its own levels pointed to a narrower gap. So a place that symmetry doesn't fix is usually taken from those bands, and is only rough.", "HSE06 with spin–orbit coupling isn't set up here for magnets.", "Spin–orbit coupling, which is left out, may change this gap.", "Coordinates of k are in the reciprocal axes of the conventional cell.", "The remaining notes are on the crystal's structure and ground state.", "Without a U, r²SCAN can turn an insulating oxide or halide with moments into a metal.", "The magnetic orders were compared without spin–orbit coupling, which is strong on Pt, and can change which is lowest.", "r²SCAN can give a metal moments that are too large, or that the real one lacks, and can choose the wrong order."], "caution": "Some of these results are doubtful; see the notes after them.", "structure": {"cell": {"a": 12.334, "b": 7.1, "c": 7.151, "beta": 124.59}, "sites": [["Ba", "2a", 0, 0, 0], ["Ba", "2a", 0.2401, 0, 0.7241], ["Pt", "2a", 0.5878, 0, 0.3699], ["Pt", "4b", 0.337, 0.2507, 0.3651], ["Sn", "2a", 0.5903, 0, 0.8674], ["O", "2a", 0.2633, 0, 0.3264], ["O", "2a", 0.5025, 0, 0.041], ["O", "2a", 0.6801, 0, 0.7004], ["O", "2a", 0.9104, 0, 0.4088], ["O", "4b", 0.2016, 0.2887, 0.4216], ["O", "4b", 0.2097, 0.2703, 0.0338], ["O", "4b", 0.4539, 0.2142, 0.6963], ["O", "4b", 0.4725, 0.2105, 0.3116]], "relaxed_in": "r²SCAN", "starting_structure": "a calculated one from the Alexandria database"}, "values": {"band_gap_eV": 0.14, "gap_type": "indirect", "valence_top_at": "near k = (0.97, 0.42, −0.5)", "conduction_bottom_at": "zone-boundary point k = (0, 0, 0.5)", "least_direct_gap_eV": 0.23, "least_direct_gap_at": "near k = (1, 0.46, −0.5)", "band_gap_with_spin_orbit_eV": null, "sizes_of_the_largest_moments_within_atomic_spheres_μB": {"O": 0.44, "Pt": 0.4}}, "ground_state": {"method": "r²SCAN", "program": "dft", "energy_above_hull_meV_per_atom": 121, "band_gap_eV": 0.0, "band_gap_with_spin_orbit_eV": 0.0, "magnetic_order": "ferromagnetic", "kind_of_order_is_decided_in_this_method": false}, "notes_on_the_results": {"notes": ["Both edges belong to the minority spin.", "HSE06 can hold up moments and open a false gap in a compound of a 4d or 5d metal that is really a metal, as many ruthenates and molybdates are.", "The remaining notes are on the crystal's structure and ground state.", "The crystal's relaxation began in space group R-3m with 18 atoms in the primitive cell, and didn't keep that symmetry.", "The magnetic order is undecided, since the lowest states are too close to rank with confidence.", "Spin–orbit coupling takes the ground state's density of states at the Fermi level from 0.26 to 0.35 per eV per atom."]}, "run_times": {"this_property": ["HSE06 single point with band energies, 4 runs (18 atoms, 4×4×4 k-mesh, spin-polarised): from 2.7 min (bands at 7 k-points) to 3.2 min (bands at 8 k-points) on 16 vCPUs (AMD EPYC), summing to 11 min.", "PBEsol+U single point (18 atoms, 2×2×2 k-mesh, spin-polarised): 12 s on 4 vCPUs (AMD EPYC).", "HSE06 single point (18 atoms, 4×4×4 k-mesh, spin-polarised): 73 s on 16 vCPUs (AMD EPYC).", "Together these used 3.4 vCPU-hours."]}}